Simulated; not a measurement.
{"formula": "La6BiAs2S3", "space_group": "C2/m", "property": "relaxed structure and formation energy", "method": {"name": "r²SCAN+rVV10", "program": "dft"}, "notes": ["A learned potential took the relaxation's first steps, and DFT finished it. No distortion of lower symmetry was looked for, except any that an order of spins or orbitals brings, so the crystal may be unstable against one.", "The values with spin–orbit coupling rest on a further run, with no atom moved. All the others leave it out.", "The hull is built from a list of measured and predicted phases of these elements, in the same method. Most of those were relaxed by a learned potential and then loosely by DFT, which in a few left the potential's cell as it was.", "Without spin–orbit coupling, which lowers free atoms of Tl, Pb, Bi and Po, the cohesive energy is too high.", "The states at the Fermi level are averaged over about 0.1 eV.", "A label such as La1 counts that element's sites, in the structure's order.", "Our list of phases has no other structure of this formula, so none was compared."], "values": {"formation_energy_eV_per_atom": -2.04, "energy_above_hull_meV_per_atom": 41, "cohesive_energy_eV_per_atom": 5.65, "band_gap_eV": 0.0, "states_at_fermi_level_per_eV_per_atom": 0.39, "unenhanced_sommerfeld_coefficient_mJ_per_K2_per_mol_of_atoms": 0.92, "density_g_per_cm3": 6.27, "volume_Å3_per_atom": 28.42, "magnetic_order": "none", "formation_energy_with_spin_orbit_eV_per_atom": -2.039, "band_gap_with_spin_orbit_eV": 0.0, "states_at_fermi_level_with_spin_orbit_per_eV_per_atom": 0.39, "dimensions_of_bonding": 3, "is_polar": false, "nearest_neighbours_Å": {"La–S": 2.94, "La–As": 3.03, "La–Bi": 3.17}, "neighbours": {"La1": "3 As (1 at 3.03 and 2 at 3.05 Å) and 3 S at 3.05 Å [LaAs₃S₃ octahedron]", "La2": "3 S (1 at 2.95 and 2 at 3.07 Å), 2 As at 3.05 Å and 1 Bi at 3.18 Å", "La3": "3 S (2 at 2.94 and 1 at 3.04 Å), 1 As at 3.06 Å, 2 Bi at 3.17 Å and 1 La at 3.98 Å [LaS₃As, with angles of 92, 95 and 174°]", "Bi": "6 La (4 at 3.17 and 2 at 3.18 Å) [octahedron, angles 86 to 94°]", "As": "6 La (1 at 3.03, 4 at 3.05 and 1 at 3.06 Å)", "S1": "6 La (4 at 2.94 and 2 at 3.05 Å)", "S2": "6 La at 2.95 to 3.07 Å"}, "lowest_mixture_of_other_formulas": [{"formula": "La3AsS2", "space_group": "Immm", "share_of_atoms": 0.667, "formation_energy_eV_per_atom": -2.275, "structure_is_from": "Alexandria"}, {"formula": "LaBi", "space_group": "Fm-3m", "share_of_atoms": 0.167, "formation_energy_eV_per_atom": -1.305, "structure_is_from": "the Materials Project"}, {"formula": "La3As2S", "space_group": "Immm", "share_of_atoms": 0.167, "formation_energy_eV_per_atom": -2.078, "structure_is_from": "Alexandria"}], "energy_above_that_mixture_meV_per_atom": 41}, "structure": {"cell": {"a": 18.75, "b": 4.323, "c": 8.622, "beta": 102.53}, "sites": [["La", "4i", 0.1668, 0, 0.5838], ["La", "4i", 0.1735, 0, 0.0878], ["La", "4i", 0.4996, 0, 0.7305], ["Bi", "2a", 0, 0, 0], ["As", "4i", 0.3325, 0, 0.6657], ["S", "2c", 0, 0, 0.5], ["S", "4i", 0.3348, 0, 0.1677]], "relaxed_in": "r²SCAN+rVV10", "before_relaxation": {"source": "a calculated one from the Alexandria database", "space_group": "C2/m", "cell": {"a": 18.828, "b": 4.337, "c": 8.646, "beta": 102.71}, "sites": [["La", "4i", 0.1667, 0, 0.5837], ["La", "4i", 0.174, 0, 0.088], ["La", "4i", 0.4999, 0, 0.7293], ["Bi", "2a", 0, 0, 0], ["As", "4i", 0.3325, 0, 0.6658], ["S", "2c", 0, 0, 0.5], ["S", "4i", 0.3347, 0, 0.1678]]}}, "notes_on_the_results": {"notes": ["Through its 3 As and 3 S, La1 shares edges with 12 La, and corners with 6 La (La–As/S–La 177 to 180°). Through its 2 As and 3 S, La2 shares edges with 8 La, and corners with 9 La (La–As/S–La 94 to 178°). Through its 1 As and 3 S, La3 shares edges with 5 La, and corners with 10 La (La–S/As–La 94 to 180°). That count leaves out Bi.", "The formation energy is relative to double hcp La, rhombohedral Bi, grey As and orthorhombic S₈.", "No lower state came from starting with parallel spins."], "on_the_method": {"known_error": "On compounds with a large volume per atom in our tests, it missed measured formation enthalpies by 0.06 eV per atom and volumes by 1.7% on average. Its competing phases and elements may have used any of our builds. Put on one zero, their energies agreed within 0.13 meV per atom in nine of ten, but about one magnetic run in fifty ended in another state."}}, "run_times": {"relaxation_and_ground_state": ["The learned potential PET-MAD, first guess at the structure, which DFT may not use (12 atoms): 10 s on 4 vCPUs (AMD EPYC).", "r²SCAN+rVV10 single point (12 atoms, 36 k-points, spin-polarised): 29 s on 4 vCPUs (AMD EPYC).", "r²SCAN+rVV10 single point, 4 runs (12 atoms): from 8 s (96 k-points, light settings) to 17 s (288 k-points) on 16 vCPUs (AMD EPYC), summing to 47 s.", "r²SCAN+rVV10 relaxation (12 atoms, 135 k-points, 4 steps): 19 s on 16 vCPUs (AMD EPYC).", "r²SCAN+rVV10 single point with band energies (12 atoms, 162 k-points, bands at 204 k-points): 23 s on 16 vCPUs (AMD EPYC).", "r²SCAN+rVV10 single point with density of states (12 atoms, 64 k-points, 512-point k-mesh for the density of states): 16 s on 16 vCPUs (AMD EPYC).", "r²SCAN+rVV10+SOC single point with density of states (12 atoms, 64 k-points, 512-point k-mesh for the density of states): 75 s on 16 vCPUs (AMD EPYC).", "Together these used 51 vCPU-minutes."]}}